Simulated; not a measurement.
{"formula": "MnPaNSe2", "space_group": "P4/nmm", "property": "relaxed structure and formation energy", "method": {"name": "r²SCAN", "program": "dft", "known_error": "On compounds of Pa to Cm in our tests, with or without rVV10, it missed over 50 measured formation enthalpies by 0.07 to 0.08 eV per atom and 147 volumes by 2.2% on average. Its competing phases and elements may have used any of our builds. Put on one zero, their energies agreed within 0.13 meV per atom in nine of ten, but about one magnetic run in fifty ended in another state."}, "notes": ["A learned potential took the relaxation's first steps, and DFT finished it. No distortion of lower symmetry was looked for, except any that an order of spins or orbitals brings, so the crystal may be unstable against one.", "The values with spin–orbit coupling rest on a further run, with no atom moved and the spins started along c. All the others leave it out. With Pa to Cm we haven't tested the coupling's effect on the formation energy against measurement, and it can differ much between functionals and between programs.", "The hull is built from a list of measured and predicted phases of these elements, in the same method. Most of those were relaxed by a learned potential and then loosely by DFT, which in a few left the potential's cell as it was.", "In our tests the cohesive energies of 22 transition metals missed by 0.4 eV per atom on average, and a compound carries its elements' errors in proportion.", "In our tests the cohesive energies of Th to Cm missed by up to 1 eV per atom.", "The states at the Fermi level are averaged over about 0.1 eV.", "A label such as Se1 counts that element's sites, in the structure's order.", "Our list of phases has no other structure of this formula, so none was compared.", "Few compounds of Pa have been made, so a missing competing phase is likelier than usual.", "Protactinium has no stable isotope, so this crystal is radioactive.", "r²SCAN can give a metal moments that are too large, or that the real one lacks, and can choose the wrong order."], "structure": {"origin_choice": 2, "cell": {"a": 3.823, "c": 13.249}, "sites": [["Mn", "2c", 0.25, 0.25, 0.4069], ["Pa", "2c", 0.25, 0.25, 0.9068], ["N", "2a", 0.75, 0.25, 0], ["Se", "2c", 0.25, 0.25, 0.2008], ["Se", "2c", 0.25, 0.25, 0.6055]], "relaxed_in": "r²SCAN", "before_relaxation": {"source": "a calculated one from the Alexandria database", "space_group": "P4/nmm", "origin_choice": 2, "cell": {"a": 3.834, "c": 13.227}, "sites": [["Mn", "2c", 0.25, 0.25, 0.4027], ["Pa", "2c", 0.25, 0.25, 0.9065], ["N", "2a", 0.75, 0.25, 0], ["Se", "2c", 0.25, 0.25, 0.2025], ["Se", "2c", 0.25, 0.25, 0.6029]]}}, "values": {"formation_energy_eV_per_atom": -1.557, "energy_above_hull_meV_per_atom": 30, "cohesive_energy_eV_per_atom": 5.45, "band_gap_eV": 0.0, "states_at_fermi_level_per_eV_per_atom": 0.14, "unenhanced_sommerfeld_coefficient_mJ_per_K2_per_mol_of_atoms": 0.34, "density_g_per_cm3": 7.85, "volume_Å3_per_atom": 19.37, "magnetic_order": "antiferromagnetic", "kind_of_order_is_decided_in_this_method": true, "net_moment_μB_per_formula_unit": 0.0, "formation_energy_with_spin_orbit_eV_per_atom": -1.57, "band_gap_with_spin_orbit_eV": 0.0, "states_at_fermi_level_with_spin_orbit_per_eV_per_atom": 0.17, "dimensions_of_bonding": 3, "is_polar": false, "nearest_neighbours_Å": {"Pa–N": 2.28, "Mn–Se": 2.63}, "neighbours": {"Mn": "6 Se (1 at 2.63, 4 at 2.71 and 1 at 2.73 Å) [MnSe₆ octahedron, angles 87 to 93°]", "Pa": "4 N at 2.28 Å and 4 Se at 3.06 Å [2 more Se at 3.90 to 3.99 Å]", "N": "4 Pa at 2.28 Å", "Se1": "1 Mn at 2.73 Å and 4 Pa at 3.06 Å", "Se2": "5 Mn (1 at 2.63 and 4 at 2.71 Å)"}, "shortest_distances_of_other_pairs_Å": {"Mn–Mn": 3.66, "Pa–Pa": 3.66}, "lowest_mixture_of_other_formulas": [{"formula": "PaNSe", "space_group": "P4/nmm", "share_of_atoms": 0.6, "formation_energy_eV_per_atom": -2.018, "structure_is_from": "Alexandria"}, {"formula": "MnSe", "space_group": "F-43m", "share_of_atoms": 0.4, "formation_energy_eV_per_atom": -0.94, "structure_is_from": "the Materials Project"}], "energy_above_that_mixture_meV_per_atom": 30}, "notes_on_the_results": {"notes": ["Through its 6 Se, Mn shares edges with 8 Mn, and corners with 4 Mn (Mn–Se–Mn 173°) and 4 Pa. Through its 4 N and 4 Se, Pa shares faces with 4 Pa, edges with 4 Pa, and corners with 4 Mn and 4 Pa.", "The formation energy is relative to antiferromagnetic δ-Mn (lower in r²SCAN than its usual form), tetragonal Pa, N₂ molecules and trigonal Se.", "The MnSe in the mixture lies 40 meV per atom below its usual form, which is in space group Fm-3m (COD 1541251).", "It has no gap, as the valence and conduction bands overlap, by at least 0.66 eV. DFT can miss strong correlation in the 5f bands of protactinium, so the real states at the Fermi level may be quite different.", "With spin–orbit coupling it has no gap, as the valence and conduction bands overlap by at least 0.59 eV. Without it there is none, as they overlap by at least 0.66 eV. The two overlaps come from different k-points, so a change in them needn't all be the coupling's."]}, "run_times": {"relaxation_and_ground_state": ["The learned potential PET-OMat, first guess at the structure, which DFT may not use (10 atoms): 10 s on 4 vCPUs (AMD EPYC).", "r²SCAN single point, 3 runs (10 atoms, spin-polarised): from 15 s (50 k-points) to 50 s (256 k-points, light settings) on 4 vCPUs (Intel Xeon), summing to 1.7 min.", "r²SCAN single point, 8 runs (spin-polarised): from 15 s (10 atoms, 486 k-points) to 58 s (40 atoms, 64 k-points, light settings) on 16 vCPUs (Intel Xeon), summing to 3.7 min.", "r²SCAN relaxation, 2 runs (spin-polarised): 21 s (10 atoms, 196 k-points, 7 steps) and 38 s (20 atoms, 98 k-points, 6 steps) on 16 vCPUs (Intel Xeon).", "r²SCAN single point with band energies, 2 runs (20 atoms, 242 k-points, spin-polarised): 39 s (bands at 7 k-points) and 50 s (bands at 77 k-points) on 16 vCPUs (Intel Xeon).", "r²SCAN single point with density of states (20 atoms, 98 k-points, 784-point k-mesh for the density of states, spin-polarised): 40 s on 16 vCPUs (Intel Xeon).", "r²SCAN+SOC single point with density of states (20 atoms, 98 k-points, 784-point k-mesh for the density of states): 2.3 min on 16 vCPUs (Intel Xeon).", "r²SCAN+SOC single point with band energies (20 atoms, 98 k-points, bands at 12 k-points): 2.0 min on 16 vCPUs (Intel Xeon).", "Together these used 3.1 vCPU-hours."]}}